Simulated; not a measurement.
{"formula": "C2H10N2O12S4Zn3", "space_group": "C2/c", "property": "lattice thermal conductivity", "of": {"temperature_K": 600}, "method": {"name": "the phonons' Boltzmann equation with three-phonon, four-phonon and isotope scattering, and wave-like tunnelling between branches, on forces from r²SCAN+rVV10", "program": "The DFT code, phono3py 4.13 and FourPhonon 1.3, with our own scripts for the force constants", "known_error": "In our tests near 300 K, some in PBEsol, crystals that were too anharmonic for this method or had imaginary modes came out at 0.3 to 4 times the measured value."}, "notes": ["An element's sites are numbered in the order in which the structure lists them.", "Wavevectors q are in the reciprocal axes of the conventional cell.", "The remaining notes are on the crystal's structure and ground state.", "The gap in r²SCAN+rVV10 is typically 20 to 30% too narrow, by our tests."], "caution": "Some of these results are doubtful; see the notes after them.", "structure": {"cell": {"a": 13.477, "b": 8.309, "c": 12.817, "beta": 105.93}, "sites": [["N", "8f", 0.1903, 0.0529, 0.0237], ["H", "8f", 0.1309, 0.0976, 0.0514], ["H", "8f", 0.1626, 0.0418, 0.4722], ["H", "8f", 0.1711, 0.21, 0.8922], ["H", "8f", 0.2039, 0.3772, 0.0598], ["H", "8f", 0.247, 0.0067, 0.0885], ["Zn", "4e", 0, 0.9935, 0.25], ["Zn", "8f", 0.0396, 0.377, 0.405], ["C", "8f", 0.2323, 0.1773, 0.9642], ["S", "8f", 0.0683, 0.289, 0.6321], ["S", "8f", 0.165, 0.2454, 0.2618], ["O", "8f", 0.0238, 0.117, 0.6253], ["O", "8f", 0.0285, 0.391, 0.9201], ["O", "8f", 0.0837, 0.2464, 0.15], ["O", "8f", 0.1258, 0.2906, 0.5436], ["O", "8f", 0.1283, 0.1068, 0.3222], ["O", "8f", 0.142, 0.3972, 0.3192]], "relaxed_in": "r²SCAN+rVV10", "starting_structure": "a measured one from the Crystallography Open Database"}, "values": {"conductivity_W_per_m_K": null}, "ground_state": {"method": "r²SCAN+rVV10", "program": "dft", "energy_above_hull_meV_per_atom": 151, "magnetic_order": "none"}, "notes_on_the_results": {"notes": ["The conductivity isn't settled, since the calculation gives its phonons a mean width of 22.0% of their frequencies, counting none as over 100%, which is too wide for the method, whose limit is 8%. That width may be the method's error, since the crystal has stiff bonds, with phonons up to 3338 cm⁻¹, and where such bonds swing, as in a molecular ion, this method can overstate four-phonon scattering. Without four-phonon scattering, whose calculated rates are unsure once they are so high, the mean width would be 6.6%. The fitted force constants give no imaginary phonon.", "Much of the heat would pass by tunnelling between modes, which this method overestimates in a crystal of weakly bound layers, chains or molecules. The solution itself came to 1.33 W/(m K), as a mean over directions. That and the figures below may be far off, and count as no values. In our tests, crystals that were too anharmonic mostly came out at 0.4 to 0.9 times their measured conductivities, but CuI at 4 times. The force constants were fitted to the forces in 70 randomly displaced supercells, with Born charges found by perturbation theory with r²SCAN.", "By direction, the solution came to 1.37 W/(m K) along a, 1.24 along b and 1.34 along c, and its principal values are 1.24, 1.31 and 1.44. The lowest lies along b. The lowest isn't settled, since much of it is tunnelling between modes, which this method overestimates across weakly bound layers or chains.", "The heat capacity is 2.87 MJ/(m³ K). In displacements as large as classical thermal motion's, the cubic forces are 21% of the harmonic ones. The strongest bonds set that figure, which says little of a loosely held atom. Over all the modes, most of which carry little heat, the phonons' widths are on average 22.0% of their frequencies, and would be 6.6% without four-phonon scattering. Four-phonon collisions make 47% of the scattering of those that carry the heat.", "Half of the heat is carried by phonons below 32 cm⁻¹, and nine tenths below 110, in a spectrum that reaches 3338 and whose widest gap runs from 1655 to 3077. Half is carried by free paths of over 3.0 nm, in modes that hold 0.31% of the heat capacity. Half is carried by phonons that are faster than 2.0 km/s, and half by those that live longer than 1.5 ps. These medians follow whichever modes still carry the heat, so more scattering can raise them.", "By frequency, in steps of 20 cm⁻¹ from zero, the shares of the heat are 14, 52, 16, 4, 2, 2, 2, 1 and 1%, with 5% above 180. By branch, counted from the lowest at each wavevector, the first 6 carry 28, 29, 15, 5, 4 and 1%, and the other 192 together 18%.", "These are the 8 modes with the largest shares of the heat on this mesh of 90 wavevectors, each with its number of equivalent wavevectors, its frequency, speed and lifetime, and their joint share: branch 2 at q = (0, 0, 1/3), ×2, 23 cm⁻¹, 2.5 km/s, 6.5 ps, 7.9%; branch 1 at q = (0, 0, 1/3), ×2, 19 cm⁻¹, 2.3 km/s, 5.1 ps, 5.4%; branch 3 at q = (0, 0, 1/3), ×2, 34 cm⁻¹, 3.1 km/s, 2.7 ps, 5.0%; branch 1 at q = (0, 1/5, 1/3), ×4, 23 cm⁻¹, 2.1 km/s, 2.5 ps, 3.6%; branch 2 at q = (1/3, 0, 0), ×2, 17 cm⁻¹, 1.9 km/s, 5.4 ps, 3.4%; branch 2 at q = (1/3, 0, −1/3), ×2, 23 cm⁻¹, 2.2 km/s, 3.5 ps, 3.2%; branch 1 at q = (1/3, 0, −1/3), ×2, 21 cm⁻¹, 2.2 km/s, 3.4 ps, 3.1%; branch 1 at q = (1/3, 1/5, 0), ×4, 26 cm⁻¹, 2.1 km/s, 2.3 ps, 3.1%. The modes nearest Γ also stand for the longer waves that the mesh misses, so their shares, and those of the lowest frequencies, depend on the mesh. The four-phonon rates are sampled at random, so the lifetime and share of a mode that is scattered mostly that way can be far off.", "It would be 14% higher without four-phonon scattering, the same with one isotope of each element, and the same by relaxation times. Tunnelling between modes gives 90% of it, or 1.2 W/(m K), which is left out of the shares of the heat above. Our own correction for the longest sound waves, which phono3py's mesh samples poorly, gives 2% of the conductivity. In grains of 100 nm, whose walls scatter every phonon, it is 1.32 W/(m K), or 99% as much. That includes 1.2 W/(m K) of tunnelling, which was calculated again with the walls' scattering added to the modes' widths. Of the heat in those grains, tunnelling aside, half is carried below 34 cm⁻¹ and nine tenths below 115, and the lowest three branches carry 71%. Tunnelling isn't calculated again for the mean values without four-phonon scattering and with one isotope of each element, but is held at 1.2 W/(m K).", "By the fitted force constants, the lowest optical mode at Γ is 49 cm⁻¹, with 42% of its kinetic energy on O (14% on O1 and 12% on O5), 40% on Zn (31% on Zn1) and 17% on S; and the lowest mode of the waves that double the cell, at q = (0, 0, 1/2), is 29 cm⁻¹, moving the atoms mostly along a, with 35% of its kinetic energy on Zn (21% on Zn2 and 14% on Zn1), 34% on O and 22% on S (11% on S1 and 10% on S2). Under 40 cm⁻¹ the fit can be off by tens of cm⁻¹, and can hide a weak instability. A mode can be low because its atoms are heavy, so these shares needn't show which atom is held most loosely.", "At 600 K its phonons are strongly damped. Heat then also shifts their frequencies, which is left out, and can change the value by a third or more. The widths and the four-phonon share may be too high, and the conductivity too low, since the crystal has stiff bonds, with phonons up to 3338 cm⁻¹, and where such bonds swing, as in a molecular ion, this method can overstate four-phonon scattering. Hydrogen's zero-point motion is large, and its effect on the force constants is left out. In our test, r²SCAN gave LiH 1.5 times its measured conductivity, and NaH 3 times a pressed pellet's.", "A separate calculation of its harmonic spectrum, by frozen waves, found no imaginary mode at its own wavevectors."]}, "run_times": {"this_property": ["Drawing of randomly displaced supercells: 12 s on 4 vCPUs (AMD EPYC).", "r²SCAN+rVV10 single point, 74 runs: from 8 s (198 atoms, 1 k-point) to 1.9 min (330 atoms, 4 k-points) on 16 vCPUs, summing to 43 min.", "r²SCAN DFPT permittivity and Born charges with their ground state (66 atoms, 18 k-points, further k-points of its own for the field's response): 53 s on 16 vCPUs (Intel Xeon).", "phono3py and FourPhonon, phonon Boltzmann transport with three-phonon scattering and randomly sampled four-phonon processes, after a fit of force constants to given forces (66 atoms, 90 three-phonon q-points): 42 min on 32 vCPUs (Intel Xeon).", "Together these used 34 vCPU-hours."]}}